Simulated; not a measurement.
{"formula": "MgSc6S8", "space_group": "Fm-3m", "property": "Bader charges", "method": {"name": "r²SCAN, with Bader's analysis of the density", "program": "our DFT code", "known_error": "In our tests on over 100 crystals, our DFT code's and VASP's mean charges of an element differed by 0.01 e in the median, and by about 0.3 e at most, in perchlorates, where our DFT code's match a calculation with all the electrons."}, "notes": ["Sites are numbered by element in the order of the structure's list, and are given only where an element's atoms differ by 0.05 e or more.", "A Bader charge is not an oxidation state: in a salt it's usually smaller, and in an alloy it also counts how the atoms share the space.", "Our own script averages the atoms' charges, and gives any maximum of the density on a bond between two like atoms of a non-metal or metalloid to those atoms.", "Electrons between the atoms, as in an electride, count as an atom's unless the density has a maximum there."], "structure": {"cell": {"a": 10.389}, "sites": [["Mg", "4a", 0, 0, 0], ["Sc", "24d", 0, 0.25, 0.25], ["S", "8c", 0.25, 0.25, 0.25], ["S", "24e", 0.2476, 0, 0]], "relaxed_in": "r²SCAN", "starting_structure": "a calculated one from the Alexandria database"}, "values": {"mean_charges_e": {"Mg": 1.7, "Sc": 1.72, "S": -1.5}, "charges_of_unlike_sites_e": {"S1": -1.6, "S2": -1.47}, "mean_basin_volumes_Å3": {"Mg": 5.4, "Sc": 10.5, "S": 26.5}}, "ground_state": {"method": "r²SCAN", "program": "our DFT code", "energy_above_hull_meV_per_atom": 15, "magnetic_order": "none"}, "run_times": {"this_property": ["Our DFT code, r²SCAN single point with Bader charges (15 atoms, 7×7×7 k-mesh): 15 s on 4 vCPUs (AMD EPYC)."]}}